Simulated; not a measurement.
{"formula": "InSb2S4F", "space_group": "C2/m", "property": "relaxed structure and formation energy", "method": {"name": "r²SCAN+rVV10", "program": "dft", "known_error": "On layered crystals in our tests, it missed measured formation enthalpies by 0.08 eV per atom and volumes by 1.9% on average. Its competing phases and elements may have used any of our builds. Put on one zero, their energies agreed within 0.13 meV per atom in nine of ten, but about one magnetic run in fifty ended in another state."}, "notes": ["The values with spin–orbit coupling rest on a further run, with no atom moved. All the others leave it out.", "The hull is built from a list of measured and predicted phases of these elements, in the same method. Most of those were relaxed by a learned potential and then loosely by DFT, which in a few left the potential's cell as it was.", "A label such as Sb1 counts that element's sites, in the structure's order.", "Our list of phases has no other structure of this formula, so none was compared.", "The gap in r²SCAN+rVV10 is typically 20 to 30% too narrow, by our tests."], "values": {"formation_energy_eV_per_atom": -0.786, "energy_above_hull_meV_per_atom": 52, "cohesive_energy_eV_per_atom": 3.47, "band_gap_eV": 1.45, "gap_is_direct": false, "least_direct_gap_eV": 1.5, "density_g_per_cm3": 4.61, "volume_Å3_per_atom": 22.75, "magnetic_order": "none", "formation_energy_with_spin_orbit_eV_per_atom": -0.779, "band_gap_with_spin_orbit_eV": 1.41, "least_direct_gap_with_spin_orbit_eV": 1.47, "dimensions_of_bonding": 2, "is_polar": false, "nearest_neighbours_Å": {"In–F": 2.25, "Sb–S": 2.47, "In–S": 2.49}, "neighbours": {"In": "2 F at 2.25 Å (114° apart) and 4 S (1 at 2.49, 1 at 2.55 and 2 at 2.66 Å) [InF₂S₄ octahedron, angles 78 to 114°]", "Sb1": "7 S at 2.52 to 3.19 Å", "Sb2": "5 S (1 at 2.47, 2 at 2.57 and 2 at 2.99 Å)", "S1": "1 In at 2.55 Å and 2 Sb at 2.57 Å", "S2": "5 Sb (1 at 2.52, 2 at 2.85 and 2 at 2.99 Å)", "S3": "3 In (1 at 2.49 and 2 at 2.66 Å) and 2 Sb at 3.19 Å", "S4": "3 Sb (1 at 2.47 and 2 at 2.66 Å)", "F": "2 In at 2.25 Å (114° apart)"}, "shortest_distances_of_other_pairs_Å": {"In–In": 3.64, "Sb–Sb": 3.77}, "lowest_mixture_of_other_formulas": [{"formula": "Sb2S3", "space_group": "Pnma", "share_of_atoms": 0.417, "formation_energy_eV_per_atom": -0.319, "structure_is_from": "the Materials Project"}, {"formula": "InSbS3", "space_group": "Pnma", "share_of_atoms": 0.417, "formation_energy_eV_per_atom": -0.557, "structure_is_from": "the Materials Project"}, {"formula": "InF3", "space_group": "Pnma", "share_of_atoms": 0.167, "formation_energy_eV_per_atom": -2.841, "structure_is_by_analogy": true}], "energy_above_that_mixture_meV_per_atom": 52}, "structure": {"cell": {"a": 19.84, "b": 3.77, "c": 10.92, "beta": 116.94}, "sites": [["In", "4i", 0.164, 0, 0.4598], ["Sb", "4i", 0.1982, 0, 0.0963], ["Sb", "4i", 0.4464, 0, 0.2446], ["S", "4i", 0.0355, 0, 0.2483], ["S", "4i", 0.1844, 0, 0.855], ["S", "4i", 0.2921, 0, 0.6605], ["S", "4i", 0.4075, 0, 0.9952], ["F", "4i", 0.3712, 0, 0.4718]], "relaxed_in": "r²SCAN+rVV10", "before_relaxation": {"source": "a calculated one from the Open Quantum Materials Database", "space_group": "C2/m", "cell": {"a": 19.944, "b": 3.799, "c": 11.32, "beta": 117.76}, "sites": [["In", "4i", 0.1623, 0, 0.4461], ["Sb", "4i", 0.202, 0, 0.0992], ["Sb", "4i", 0.4477, 0, 0.2317], ["S", "4i", 0.0354, 0, 0.2312], ["S", "4i", 0.1828, 0, 0.8612], ["S", "4i", 0.2857, 0, 0.658], ["S", "4i", 0.4045, 0, 0.9871], ["F", "4i", 0.3799, 0, 0.4967]]}}, "notes_on_the_results": {"notes": ["DFT reaches this structure both by itself and after a learned potential has taken the relaxation's first steps. No distortion of lower symmetry was looked for, except any that an order of spins or orbitals brings, so the crystal may be unstable against one.", "Through its 4 S and 2 F, In shares edges with 4 In and 1 Sb, and corners with 6 Sb. Through its 7 S, Sb1 shares faces with 2 Sb, edges with 1 In and 5 Sb, and corners with 4 In and 2 Sb. Through its 5 S, Sb2 shares edges with 5 Sb, and corners with 2 In and 2 Sb (Sb–S–Sb 171°).", "The strongest bonds, judged by their lengths, form layers, and the shortest contact between those is Sb–S at 3.19 Å.", "The formation energy is relative to fcc In, rhombohedral Sb, orthorhombic S₈ and F₂ molecules.", "The InF₃ in the mixture lies 9 meV per atom below a measured form, which is in space group R-3c (COD 1535574).", "No moments survive from a start with parallel spins.", "The band gap is indirect, from a point near k = (1, 0.07, −0.5) to a point near k = (0.67, 0, −0.5). At their nearest, the two edges' k-points lie 0.16 Å⁻¹ apart. The least direct gap lies at a point near k = (0.8, 0, −0.51). Here k is in the reciprocal axes of the conventional cell."]}, "run_times": {"relaxation_and_ground_state": ["The learned potential PET-MAD, first guess at the structure, which DFT may not use (16 atoms): 11 s on 4 vCPUs (Intel Xeon).", "r²SCAN+rVV10 single point, 3 runs (16 atoms, 24 k-points): from 13 s to 27 s (spin-polarised) on 4 vCPUs (AMD EPYC), summing to 63 s.", "r²SCAN+rVV10 relaxation, 5 runs (16 atoms): from 11 s (36 k-points, 5 steps) to 22 s (24 k-points, 15 steps) on 16 vCPUs (AMD EPYC), summing to 75 s.", "r²SCAN+rVV10 single point with band energies, 3 runs (16 atoms, 36 k-points): from 7 s (bands at 26 k-points) to 16 s (bands at 84 k-points) on 16 vCPUs (AMD EPYC), summing to 32 s.", "r²SCAN+rVV10+SOC single point with band energies (16 atoms, 24 k-points, bands at 14 k-points): 15 s on 16 vCPUs (AMD EPYC).", "Together these used 37 vCPU-minutes."]}}